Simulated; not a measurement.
{"formula": "K2TlNbBr8", "space_group": "P-1", "property": "Bader charges", "method": {"name": "r²SCAN+rVV10, with Bader's analysis of the density", "program": "our DFT code", "known_error": "In our tests on over 100 crystals, our DFT code's and VASP's mean charges of an element differed by 0.01 e in the median, and by about 0.3 e at most, in perchlorates, where our DFT code's match a calculation with all the electrons."}, "notes": ["Sites are numbered by element in the order of the structure's list, and are given only where an element's atoms differ by 0.05 e or more.", "A Bader charge is not an oxidation state: in a salt it's usually smaller, and in an alloy it also counts how the atoms share the space.", "Our own script averages the atoms' charges, and gives any maximum of the density on a bond between two like atoms of a non-metal or metalloid to those atoms.", "The values leave out spin–orbit coupling."], "caution": "The crystal's structure or ground state is in some doubt; see the notes after the results.", "values": {"mean_charges_e": {"K": 0.85, "Tl": 0.7, "Nb": 2.16, "Br": -0.57}, "charges_of_unlike_sites_e": {"Br1": -0.5, "Br2": -0.74, "Br3": -0.54, "Br4": -0.5}, "mean_basin_volumes_Å3": {"K": 21.6, "Tl": 32.5, "Nb": 12.2, "Br": 38.3}}, "structure": {"cell": {"a": 6.381, "b": 7.585, "c": 9.195, "alpha": 93.78, "beta": 113.22, "gamma": 100.76}, "sites": [["K", "2i", 0.168, 0.5456, 0.8026], ["Tl", "1a", 0, 0, 0], ["Nb", "1b", 0, 0, 0.5], ["Br", "2i", 0.2162, 0.8566, 0.3638], ["Br", "2i", 0.2872, 0.3995, 0.1308], ["Br", "2i", 0.3152, 0.9877, 0.7767], ["Br", "2i", 0.2298, 0.309, 0.5041]], "relaxed_in": "r²SCAN+rVV10", "starting_structure": "a calculated one from the Alexandria database"}, "ground_state": {"method": "r²SCAN+rVV10", "program": "our DFT code", "energy_above_hull_meV_per_atom": 50, "magnetic_order": "none"}, "notes_on_the_results": {"notes": ["The remaining notes are on the crystal's structure and ground state.", "The crystal's relaxation moved far from the starting structure.", "At its size, the gap in r²SCAN+rVV10 is typically 20 to 40% too narrow, by our tests, and can be under half the real one."]}, "run_times": {"this_property": ["Our DFT code, r²SCAN+rVV10 single point with Bader charges (12 atoms, 120 k-points): 21 s on 16 vCPUs (Intel Xeon)."]}}